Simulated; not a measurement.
{"formula": "ZrCo2Si2", "space_group": "I4/mmm", "property": "Raman spectrum", "method": {"name": "harmonic modes at Γ, from force constants by perturbation theory in r²SCAN", "program": "The DFT code, with our own scripts for the modes and their symmetries", "known_error": "In our tests on 8 metals, half of 23 measured Raman lines were met within 2.1%, but three were 13 to 15% off."}, "notes": ["Only a few kinds of bond are examined in naming a mode's motion, so it may also stretch others.", "The lines' areas aren't calculated.", "The k-points can move a metal's low modes far: in our tests a denser mesh raised one by half in one metal, and made a large imaginary one real in another."], "caution": "Some of these results are doubtful; see the notes after them.", "values": {"lines_allowed_by_symmetry": 4, "strongest_line_cm-1": null, "strongest_line_percent_of_area": null, "strongest_line_efficiency_1e-9_per_cm_per_sr": null, "total_efficiency_1e-9_per_cm_per_sr": null, "lines": [{"frequency_cm-1": 241, "symmetry": "B1g", "kinetic_energy_and_motion": "Co 100%"}, {"frequency_cm-1": 256, "symmetry": "Eg", "kinetic_energy_and_motion": "Co 62%, Si 38%"}, {"frequency_cm-1": 427, "symmetry": "Eg", "kinetic_energy_and_motion": "Si 62%, Co 38%; stretches Co–Si"}, {"frequency_cm-1": 510, "symmetry": "A1g", "kinetic_energy_and_motion": "Si 100%; stretches Si–Si and Co–Si"}], "optical_modes_by_where_symmetry_allows_them": {"Raman": "A1g + B1g + 2Eg", "infrared": "2A2u + 2Eu"}}, "structure": {"cell": {"a": 3.72, "c": 9.598}, "sites": [["Zr", "2a", 0, 0, 0], ["Co", "4d", 0, 0.5, 0.25], ["Si", "4e", 0, 0, 0.3772]], "relaxed_in": "r²SCAN", "starting_structure": "a calculated one from the Materials Project"}, "ground_state": {"method": "r²SCAN", "program": "dft", "energy_above_hull_meV_per_atom": 0, "magnetic_order": "none"}, "notes_on_the_results": {"notes": ["In r²SCAN the crystal has no gap, so any laser would be in resonance.", "A separate calculation of its harmonic spectrum, by frozen waves, found no imaginary mode at its own wavevectors."]}, "run_times": {"this_property": ["r²SCAN DFPT Γ-point phonons with their ground state (5 atoms, 1,600 k-points): 99 s on 16 vCPUs (AMD EPYC)."]}}